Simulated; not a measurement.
{"formula": "YPt6Ga4", "space_group": "P-6m2", "property": "plasma frequency and Fermi velocity", "method": {"name": "r²SCAN", "program": "The DFT code and BoltzTraP2 26.3.1", "known_error": "In our tests on 28 metals, its plasma frequencies missed the measured ones by 13% in the median and were mostly too high, most of all in the magnets Fe and FeSn, at 1.7 and 2.6 times the measured."}, "notes": ["BoltzTraP2 interpolated the bands from 1560 irreducible k-points. The sums over the Fermi surface are at 300 K, without spin–orbit coupling. The plasma frequency is Drude's, unscreened. All electrons are taken to have one mean free path λ, which isn't calculated. Correlations that make electrons heavier are left out."], "structure": {"cell": {"a": 7.323, "c": 3.872}, "sites": [["Y", "1a", 0, 0, 0], ["Pt", "3j", 0.5335, 0.4665, 0], ["Pt", "3k", 0.195, 0.805, 0.5], ["Ga", "1c", "1/3", "2/3", 0], ["Ga", "3k", 0.8032, 0.1968, 0.5]], "relaxed_in": "r²SCAN", "starting_structure": "a calculated one from the Alexandria database"}, "values": {"plasma_frequency_eV": 3.62, "rms_fermi_velocity_1e5_m_per_s": 4.32, "resistivity_times_mean_free_path_1e-16_ohm_m2": 17.8, "lowest_plasma_frequency_eV": 3.44, "highest_plasma_frequency_eV": 3.95, "resistivity_times_mean_free_path_along_best_axis_1e-16_ohm_m2": 14.9, "resistivity_times_mean_free_path_along_worst_axis_1e-16_ohm_m2": 19.8}, "ground_state": {"method": "r²SCAN", "program": "dft", "energy_above_hull_meV_per_atom": 8, "magnetic_order": "none"}, "notes_on_the_results": {"notes": ["The plasma frequency is 3.44 eV in the ab plane and 3.95 along c, with a root mean square of 3.62. On their own k-mesh, these sums have 0.44 states per eV and atom at the Fermi level.", "The resistivity times λ is 19.8 × 10⁻¹⁶ Ω m² in the ab plane and 14.9 along c, with a harmonic mean of 17.8."]}, "run_times": {"this_property": ["r²SCAN single point with band energies (11 atoms, 270 k-points, bands at 56 k-points): 30 s on 4 vCPUs (AMD EPYC).", "r²SCAN single point with band energies, 9 runs (11 atoms, 270 k-points): from 14 s (bands at 108 k-points) to 71 s (bands at 780 k-points) on 16 vCPUs (AMD EPYC), summing to 5.4 min.", "BoltzTraP2, band interpolation and Boltzmann transport, 5 runs (11 atoms, 5 bands): from 5 s (56 irreducible k-points) to 27 s (1,560 irreducible k-points) on 4 vCPUs (AMD EPYC), summing to 54 s.", "Together these used 92 vCPU-minutes."]}}